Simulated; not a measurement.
{"formula": "Pd6CuSe2", "space_group": "Fmmm", "property": "optical response and colour of a metal", "method": {"name": "r²SCAN", "program": "dft", "known_error": "In our tests on 21 metals, its reflectance near 633 nm missed the measured one by 4 percentage points in the median, but by 19 to 28 in copper, TiN and AuAl₂, and in an earlier test by 38 in VN."}, "notes": ["The spectrum is that of independent particles, without local fields or spin–orbit coupling. The free electrons' damping isn't calculated, but taken as 0.1 eV. The transitions between bands are smeared by 0.1 eV, and their lifetimes, which would smooth peaks and dips, are left out.", "A reflectance is a flat surface's at normal incidence, and the colour is that of its mirror reflection in daylight. They and ε are means over polarisations. The film is free-standing and has that mean ε, and the sunlight is AM1.5G. The sphere is far smaller than the wavelength, and a value for a range is a mean over photon energy.", "The lowest plasmon is taken as the first energy at which ε₁ rises through zero with an ε₂ under 2, or under 5 if that zero is sharp. The strongest peak of energy loss can lie far higher. Over 8 eV ε₁ often grazes zero, so the plasmon can be many eV wide, and another zero could have counted. Its energy hasn't been tested against measurement."], "structure": {"cell": {"a": 4.249, "b": 9.555, "c": 13.571}, "sites": [["Pd", "8h", 0, 0.3428, 0], ["Pd", "16m", 0, 0.1561, 0.163], ["Cu", "4a", 0, 0, 0], ["Se", "8i", 0, 0, 0.3516]], "relaxed_in": "r²SCAN", "starting_structure": "a calculated one from the Alexandria database"}, "values": {"unscreened_plasma_energy_of_free_electrons_eV": 3.63, "least_unscreened_plasma_energy_over_polarisations_eV": 2.49, "polarisation_of_plasmon_and_onset": "along a", "lowest_plasmon_eV": 16.69, "interband_onset_eV": null, "reflectance_percent": {"450 nm": 52, "550 nm": 57, "633 nm": 59, "650 nm": 60}, "permittivity_at_633_nm": {"ε1": -5.5, "ε2": 20}, "interband_ε2": {"0.5 eV": 95, "0.75 eV": 54, "1 eV": 41, "1.25 eV": 32, "1.5 eV": 24, "2 eV": 19, "3 eV": 11, "5 eV": 5.9}, "plasmonic_quality_−ε1/ε2_at_633_nm": 0.28, "colour_CIELAB": {"L*": 80, "a*": -2, "b*": 5, "C*": 5}, "sunlight_absorbed_by_an_opaque_piece_percent": 38, "daylight_through_a_10_nm_film_percent": 24, "width_of_hyperbolic_range_eV": 0.0, "absorption_of_a_small_sphere_in_water_um2_per_um3": {"400 to 700 nm": 19, "700 to 1350 nm": 5.0}, "mean_interband_ε2_from_800_to_2500_nm": 44}, "ground_state": {"method": "r²SCAN", "program": "dft", "energy_above_hull_meV_per_atom": 98, "magnetic_order": "none"}, "notes_on_the_results": {"notes": ["The free electrons' plasma energy is 3.63 eV (4.2 along a, 4.0 along b and 2.5 along c). The plasmon is given for light polarised along a, where the crystal conducts best. That polarisation's ε₁ first rises through zero at 5.51 eV, but with an ε₂ of 5.2 that is too damped to count as a plasmon. The lowest zero that is sharp, or has little loss, is the plasmon at 16.69 eV.", "For light polarised along a, the ε₂ of the transitions between bands is already over 1 at 0.3 eV, the lowest energy that is looked at, so no onset is given. A clear window, in which it stays under 1 just above the plasmon, is looked for only where the plasmon lies under 5 eV.", "At 633 nm, depending on the polarisation, it reflects 57% along a, 61% along b and 60% along c, a contrast of 4 points.", "The absorption of a small sphere of it in water has no strong, clear peak between 0.5 and 5 eV, but rises to 73 μm² per μm³ by 5 eV. The sphere's plasmon needs ε₁ near −3.5 and a small ε₂.", "From 0.3 eV, the lowest energy that is looked at, to 1.00 eV, ε₁ is negative for one polarisation and positive for another, and that is the widest of several such stretches. But to count as hyperbolic it has to be larger in size than ε₂ in both, and no such range is 0.05 eV wide. Within that stretch it comes nearest at 0.64 eV, where ε is −79 + 82i along a, −46 + 66i along b and 36 + 58i along c."]}, "run_times": {"this_property": ["r²SCAN single point with independent-particle optics (9 atoms, 480 k-points, 240-point k-mesh for the optics, 154 bands, k·p interpolation between the k-points): 3.0 min on 4 vCPUs (Intel Xeon)."]}}